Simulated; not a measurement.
{"formula": "Tl6IBr5", "space_group": "C2/m", "property": "effective masses", "method": {"name": "r²SCAN+rVV10 without spin–orbit coupling or phonons, as the bare bands' conductivity masses, averaged over each edge's carriers at 300 K", "program": "The DFT code and BoltzTraP2 26.3.1", "known_error": "Without spin–orbit coupling, masses in compounds of Tl, Pb, Bi, Po or At can be far off, and in our tests on two lead chalcogenides were about four times the measured ones or more."}, "notes": ["A carrier's mass is the harmonic mean over directions.", "The distance to the next band is the least at one k-point, among the states within 0.1 eV of the edge.", "Spin–orbit coupling on its heavy atoms can change the masses markedly.", "Coordinates of k are in the reciprocal axes of the conventional cell.", "The remaining notes are on the crystal's structure and ground state.", "Without spin–orbit coupling, the gap in r²SCAN+rVV10 of a halide of Tl or Pb is typically about 10% too narrow.", "With spin–orbit coupling a gap in r²SCAN+rVV10 is usually too narrow, so it needn't be nearer the real one than the gap without."], "caution": "Some of these results are doubtful; see the notes after them.", "structure": {"cell": {"a": 8.103, "b": 14.234, "c": 8.158, "beta": 109.99}, "sites": [["Tl", "4i", 0.2649, 0, 0.7508], ["Tl", "8j", 0.2397, 0.3274, 0.7404], ["I", "2a", 0, 0, 0], ["Br", "2d", 0, 0.5, 0.5], ["Br", "4g", 0, 0.3275, 0], ["Br", "4h", 0, 0.1566, 0.5]], "relaxed_in": "r²SCAN+rVV10", "starting_structure": "a calculated one from the Alexandria database"}, "values": {"electron_mass_mₑ": 0.33, "electron_density_of_states_mass_mₑ": 0.65, "effective_density_of_conduction_states_at_300_K_per_cm3": 1.3e+19, "conduction_bottom_at": "Γ", "distance_to_the_next_conduction_band_eV": 0.82, "hole_mass_mₑ": 0.43, "hole_masses_by_direction_mₑ": {"along [10−1]": 0.39, "along b": 0.45, "along [101]": 0.46}, "hole_density_of_states_mass_mₑ": 0.99, "effective_density_of_valence_states_at_300_K_per_cm3": 2.5e+19, "valence_top_at": "zone-boundary point k = (0.5, 0.5, −0.5)", "distance_to_the_next_valence_band_eV": 0.41}, "ground_state": {"method": "r²SCAN+rVV10", "program": "dft", "energy_above_hull_meV_per_atom": 34, "magnetic_order": "none"}, "notes_on_the_results": {"notes": ["The valence band comes within 0.02 eV of its top at Γ too.", "With spin–orbit coupling the conduction bottom is at the zone-boundary point k = (0, 1, 0), so the electrons' masses may differ from these."]}, "run_times": {"this_property": ["r²SCAN+rVV10 single point with band energies, 6 runs (12 atoms, 3×3×3 k-mesh): from 8 s (bands at 39 k-points) to 16 s (bands at 229 k-points) on 16 vCPUs, summing to 77 s.", "BoltzTraP2, band interpolation and Boltzmann transport (12 atoms, 3 bands, 644 irreducible k-points): 23 s on 4 vCPUs (AMD EPYC).", "Together these used 22 vCPU-minutes."]}}